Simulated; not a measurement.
{"formula": "CdSb2", "space_group": "I4_122", "property": "Raman spectrum", "method": {"name": "harmonic modes at Γ, from force constants by displacements in r²SCAN+rVV10, and Born charges and Raman tensors by perturbation theory in r²SCAN, with Placzek's formula for a powder's areas at 532 nm and 300 K, off resonance", "program": "The DFT code, with our own scripts for the modes, their symmetries and their areas", "known_error": "In our tests on 40 insulators, half of 110 measured Raman lines were met within 1.4%, and nine in ten within 7%."}, "notes": ["Strongest means of largest area. Widths aren't calculated, and a narrow line may stand taller.", "Only a few kinds of bond are examined in naming a mode's motion, so it may also stretch others.", "Polar modes are given at their transverse frequencies, with only the Raman area that is scattered within about 15 cm⁻¹ of those. Their longitudinal and oblique waves scatter at other frequencies, and are left out of the lines, the total and the shares.", "The values leave out spin–orbit coupling."], "caution": "Some of these results are doubtful; see the notes after them.", "values": {"lines_allowed_by_symmetry": 9, "strongest_line_cm-1": null, "strongest_line_percent_of_area": null, "strongest_line_efficiency_1e-9_per_cm_per_sr": null, "total_efficiency_1e-9_per_cm_per_sr": null, "lines": [{"frequency_cm-1": 37, "symmetry": "E", "area_percent_of_strongest": null, "kinetic_energy_and_motion": "Cd 57%, Sb 43%"}, {"frequency_cm-1": 71, "symmetry": "B1", "area_percent_of_strongest": null, "kinetic_energy_and_motion": "Sb 95%"}, {"frequency_cm-1": 96, "symmetry": "E", "area_percent_of_strongest": null, "kinetic_energy_and_motion": "Cd 86%"}, {"frequency_cm-1": 111, "symmetry": "B1", "area_percent_of_strongest": null, "kinetic_energy_and_motion": "Cd 95%; stretches Cd–Sb"}, {"frequency_cm-1": 127, "symmetry": "B2", "area_percent_of_strongest": null, "kinetic_energy_and_motion": "Sb 100%; stretches Cd–Sb"}, {"frequency_cm-1": 136, "symmetry": "E", "area_percent_of_strongest": null, "kinetic_energy_and_motion": "Sb 78%, Cd 22%; stretches Cd–Sb"}, {"frequency_cm-1": 151, "symmetry": "A1", "area_percent_of_strongest": null, "kinetic_energy_and_motion": "Sb 100%; stretches Sb–Sb"}, {"frequency_cm-1": 167, "symmetry": "E", "area_percent_of_strongest": null, "kinetic_energy_and_motion": "Sb 96%; stretches Sb–Sb"}, {"frequency_cm-1": 180, "symmetry": "B2", "area_percent_of_strongest": null, "kinetic_energy_and_motion": "Sb 100%; stretches Sb–Sb"}], "optical_modes_by_where_symmetry_allows_them": {"Raman": "A1 + 2B1 + 2B2", "infrared": "2A2", "Raman and infrared": "4E"}, "mean_electronic_permittivity": 18.42}, "structure": {"cell": {"a": 8.652, "c": 5.04}, "sites": [["Cd", "4a", 0, 0, 0], ["Sb", "8f", 0.4569, 0.25, 0.125]], "relaxed_in": "r²SCAN+rVV10", "starting_structure": "a calculated one from the Alexandria database"}, "ground_state": {"method": "r²SCAN+rVV10", "program": "dft", "energy_above_hull_meV_per_atom": 20, "magnetic_order": "none"}, "notes_on_the_results": {"notes": ["In r²SCAN+rVV10 the crystal has almost no gap, so any laser would be in resonance.", "In r²SCAN+rVV10 the least direct gap is only 0.53 eV, under our limit of 0.7 eV, below which a response of third order depends strongly on the gap, and may not be converged. So the lines' areas are unsettled, and nothing that rests on them counts as a value.", "Its lines under 50 cm⁻¹ aren't counted among the strongest, in the shares or in the efficiencies. They lie close to the laser's own line, and their areas go nearly as the inverse square of an unsure frequency. As calculated, and in percent of the strongest line above 50 cm⁻¹, the area is under 1 at 37 cm⁻¹.", "By the unsettled areas, the line of largest area above 50 cm⁻¹, at 151 cm⁻¹ and of symmetry A1, has an efficiency of 150828 × 10⁻⁹ per cm and steradian, and 52% of the area of all the transverse lines above 50 cm⁻¹. Together, they have 291131 × 10⁻⁹ per cm and steradian.", "In the vibration at 151 cm⁻¹, with the largest move of an atom taken as 0.1 Å, the first-order changes of length include +0.13 Å for Sb–Sb (2.83 Å long).", "With a least direct gap of only 0.53 eV in r²SCAN+rVV10, the Raman strengths are rough, and in our test a gap of 1.2 eV gave ZnO the wrong strongest line. They grow fast as a gap narrows, so any error in the gap shows in them, and a laser of 2.33 eV that is near the real gap, or above it, gives other strengths, by resonance.", "A separate calculation of its harmonic spectrum, by frozen waves, found no imaginary mode at its own wavevectors.", "The remaining notes are on the crystal's structure and ground state.", "In r²SCAN+rVV10, a gap as narrow as this crystal's is often half the real one, or less."]}, "run_times": {"this_property": ["r²SCAN+rVV10 finite-difference Γ-point phonons with their ground state (6 atoms, 180 k-points): 34 s on 16 vCPUs (AMD EPYC).", "r²SCAN DFPT permittivity and Born charges with their ground state (6 atoms, 180 k-points, 1,215-point k-mesh for the density and further k-points of its own for the field's response): 44 s on 16 vCPUs (AMD EPYC).", "r²SCAN DFPT Raman tensors and χ⁽²⁾ with their ground state (6 atoms, 45 k-points, 360-point k-mesh for the density and further k-points of its own for the field's response): 9.7 min on 16 vCPUs (AMD EPYC).", "Together these used 2.9 vCPU-hours."]}}